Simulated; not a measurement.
{"material": "amorphous SiO₂/largely crystalline HfO₂ with an oxide layer of 75% W and 25% Yb", "family": "dipole layers between amorphous silica and largely crystalline hafnia", "design": {"dopant": "W", "codopant": "Yb", "share": 25}, "added_cations_1e14_per_cm2": {"W": 5.44, "Yb": 1.81}, "method": "Learned potentials made this structure. NEP89 quenched the two films, and PET-MAD relaxed them, and then, with every mass set to 25 u, melted the middle of the stack at 5000 K, held it at 3200 K for 4.5 ps, cooled it to 1400 K in 9 ps and then to 100 K, and relaxed it. r²SCAN in VASP at 420 eV (PAW, Γ point, dipole correction) then relaxed it for up to 12 steps, towards 0.12 eV/Å. Atoms tagged 0 stayed where the potentials put them, and those tagged 2 moved as one body. A threshold shift is the vacuum step of a blank, which is the same stack with a layer of HfO₂, less this stack's. The learned potential is poor for open 4f shells, so it melted Lu in place of Yb, and only the DFT relaxation tells the two apart. There Yb is trivalent, with its 4f electrons held in the core, so their levels are left out of the gap. Our DFT code has no PAW file of Eu, Gd or Yb with 4f in the core, so VASP calculated these cells. The undoped ones are our DFT code's.", "check_against_measurements": "This method missed its check: for six elements, differences between mean shifts were 0.32 V off, where 0.25 was allowed and predicting no change gives 0.44. That supports a large change's direction, and not its size. The other quantities are unchecked. No measured shift was compared for W. No measured shift was compared for Yb.", "limits": "There is no silicon channel, gate metal or fixed charge, and the layer was put at the interface by hand. The potentials have no explicit long-range electrostatics. PET-MAD's energies favour large dipoles more than r²SCAN's do, so it probably exaggerates differences between layers. The slab's free faces can set its gap. The melt's height is fixed by an assumed volume for each oxide, which the added thickness mostly repeats.", "note": "This is one small glass. Its step scatters from glass to glass by 0.6 to 1.2 V, depending on the layer, so only the mean of many is a prediction. A state's shares are of its weight inside VASP's PAW spheres, and another division would give other shares.", "zero_of_the_shifts": "The blank only adds HfO₂ to HfO₂, which should shift nothing, yet its vacuum step lies 0.26 ± 0.05 V from that of the stack with no layer, for an unknown cause. So the zero of these shifts is unsure by about that much, and those from the blank were mostly more negative than the measured ones. This layer's mean shift is negative from the blank and positive from the stack with no layer, so the calculation doesn't show which way it moves a threshold.", "threshold_shift_of_all_cells_V": {"mean": -0.183, "standard_error": 0.09, "cells": 126, "mean_from_the_stack_with_no_layer": 0.083}, "r2SCAN": {"vacuum_step_hafnia_less_silica_eV": -0.533, "slab_gap_eV": 2.892, "highest_filled_state_shares": {"O": 0.95, "Si": 0.0, "Hf": 0.05, "W": 0.0, "Yb": 0.0}, "lowest_empty_state_shares": {"O": 0.2, "Si": 0.0, "Hf": 0.08, "W": 0.71, "Yb": 0.02}, "threshold_shift_V": -0.637, "largest_force_left_eV_per_angstrom": 0.176, "dopants": {"W": {"effective_coordination_number": 4.58, "oxygen_bond_angstrom": 1.845, "share_of_its_oxygens_on_Si": 0.0, "share_of_its_oxygens_on_Hf": 0.56}, "Yb": {"effective_coordination_number": 4.66, "oxygen_bond_angstrom": 2.154, "share_of_its_oxygens_on_Si": 0.11, "share_of_its_oxygens_on_Hf": 0.33}}, "Si_O_Si_bridges": 48, "oxygens_on_one_Si": 0, "O_O_bonds": 0}, "structure_from_the_learned_potentials": {"cell_angstrom": [10.5, 10.5, 30.0], "elements": "O O O O O Si Si O O O O O O O Si O O Si O O O Si Si Si Si O O Si O O O Si O Si O O O O O O O Si O O O Si O Si O O Si Si O O Si O Si O O Si Si O O O Si O Si O O Si O Si Hf Hf Hf Hf Hf O O O O Hf O O Hf O Hf Hf Hf O O O O Hf O Hf O O O O O O O O O O O O O O O Hf Hf O Hf O Hf O O O Hf O Hf O O O O Hf O Hf O Hf Hf Hf O O O O O O O O O Hf O W O W O Yb O O O O O O O O Yb O O O O O O W W O O O W W O", "tags": "11101111001111100001111010001011000001101101100001000001001011000110000121212121212221212211122211122221221121121221221211112211111121221221221111111111111111111111111111111", "positions_angstrom": [[3.034, 8.595, 12.523], [2.342, 7.521, 10.185], [2.176, 4.606, 9.876], [6.349, 4.383, 5.601], [7.077, 8.931, 9.216], [3.132, 7.219, 11.556], [1.879, 4.489, 11.467], [4.729, 7.127, 11.322], [3.03, 7.819, 5.953], [0.044, 4.913, 8.331], [10.382, 0.273, 9.803], [8.069, 3.469, 11.916], [8.635, 9.855, 11.5], [6.146, 5.044, 11.349], [2.459, 10.043, 11.873], [4.617, 9.996, 6.121], [5.6, 1.878, 5.607], [1.66, 4.864, 8.387], [2.139, 3.711, 7.355], [2.419, 5.887, 12.155], [7.405, 7.458, 11.308], [6.56, 3.489, 11.323], [2.458, 8.822, 9.223], [7.954, 4.515, 5.865], [6.148, 6.533, 10.78], [3.749, 8.804, 8.302], [10.024, 2.492, 7.287], [2.183, 3.877, 5.734], [6.524, 2.908, 9.794], [4.959, 3.397, 7.68], [0.86, 10.108, 12.19], [9.548, 3.17, 11.323], [3.728, 3.622, 5.304], [8.817, 10.15, 6.001], [9.662, 0.844, 5.269], [1.021, 2.878, 5.139], [1.15, 9.013, 8.3], [5.417, 2.634, 12.137], [6.27, 6.497, 9.155], [2.187, 6.271, 7.792], [0.282, 4.188, 11.708], [3.936, 2.179, 11.594], [5.723, 0.973, 8.08], [9.517, 8.333, 9.672], [2.642, 10.035, 10.268], [6.803, 7.678, 8.152], [1.872, 5.429, 5.326], [10.202, 9.527, 8.783], [5.679, 7.827, 6.983], [3.405, 0.791, 12.314], [5.149, 3.364, 6.052], [10.038, 2.383, 5.659], [9.385, 9.998, 7.502], [8.171, 4.303, 7.48], [5.798, 0.552, 6.498], [4.096, 2.073, 9.957], [9.48, 3.697, 8.228], [8.848, 3.365, 5.119], [9.916, 1.715, 11.917], [4.233, 8.568, 6.788], [8.126, 8.665, 10.478], [9.332, 3.133, 9.721], [7.244, 10.468, 6.118], [8.555, 5.945, 5.348], [9.135, 7.288, 6.068], [2.797, 3.267, 11.981], [5.305, 2.334, 8.876], [8.223, 7.359, 7.427], [0.26, 7.228, 6.245], [1.817, 6.752, 6.281], [8.934, 8.699, 5.266], [10.051, 0.208, 11.394], [0.891, 1.344, 24.445], [5.379, 4.882, 20.807], [3.485, 3.095, 23.36], [10.351, 8.201, 20.62], [8.734, 6.594, 23.337], [3.941, 4.809, 19.439], [2.369, 4.843, 23.065], [6.287, 6.719, 20.928], [7.614, 4.845, 23.052], [2.692, 6.518, 19.466], [4.856, 3.099, 24.834], [7.298, 10.089, 24.87], [6.15, 1.343, 24.456], [6.349, 10.165, 21.057], [3.486, 6.596, 23.357], [7.814, 2.966, 19.405], [8.732, 10.094, 23.336], [2.042, 3.092, 24.881], [8.958, 6.639, 21.223], [1.108, 6.568, 20.815], [5.241, 9.482, 16.522], [6.151, 4.844, 24.454], [10.1, 3.094, 24.812], [0.895, 4.842, 24.447], [0.506, 7.008, 16.76], [1.403, 1.372, 19.341], [7.648, 2.77, 17.281], [4.895, 1.351, 22.875], [4.896, 8.345, 22.873], [7.299, 6.595, 24.868], [2.041, 6.595, 24.874], [3.729, 2.956, 21.217], [7.615, 8.344, 23.049], [10.143, 1.348, 22.855], [6.291, 3.054, 20.931], [8.99, 3.098, 21.16], [10.143, 8.348, 22.857], [5.244, 1.88, 15.696], [6.516, 8.623, 19.304], [6.152, 8.342, 24.452], [7.685, 6.867, 19.419], [7.299, 3.096, 24.87], [0.894, 8.346, 24.445], [3.798, 6.62, 21.222], [3.484, 10.098, 23.356], [4.855, 10.098, 24.828], [3.595, 4.579, 14.908], [2.04, 10.095, 24.878], [10.199, 5.219, 17.374], [9.591, 3.83, 18.794], [5.159, 1.369, 20.818], [3.749, 10.11, 21.233], [10.102, 6.596, 24.811], [4.855, 6.596, 24.833], [1.021, 3.238, 20.927], [5.092, 8.395, 20.8], [1.256, 8.353, 18.877], [2.545, 3.096, 19.56], [7.069, 4.882, 19.44], [10.323, 4.873, 20.547], [8.732, 3.095, 23.337], [10.414, 1.392, 20.739], [2.367, 1.347, 23.062], [10.143, 4.843, 22.859], [8.855, 10.117, 21.185], [2.37, 8.348, 23.064], [4.893, 4.849, 22.874], [0.893, 9.968, 20.921], [10.099, 10.1, 24.81], [7.614, 1.344, 23.059], [8.914, 8.688, 19.222], [2.426, 10.053, 19.587], [2.459, 8.515, 15.431], [1.272, 8.665, 16.799], [5.709, 4.391, 16.678], [6.901, 2.547, 15.691], [6.694, 6.748, 17.552], [4.139, 0.833, 17.182], [6.536, 1.243, 19.23], [8.563, 5.386, 16.226], [1.144, 4.422, 16.133], [5.761, 6.639, 14.918], [3.898, 1.214, 19.226], [3.176, 6.163, 17.277], [1.425, 4.843, 18.916], [7.158, 3.923, 14.621], [4.481, 8.348, 14.768], [7.542, 10.204, 17.578], [2.49, 10.099, 17.504], [3.73, 8.337, 19.329], [9.634, 6.3, 18.975], [6.05, 9.602, 14.216], [7.757, 1.009, 15.129], [7.674, 10.168, 19.581], [7.028, 9.785, 15.795], [3.176, 2.968, 17.404], [7.953, 8.357, 15.632], [9.0, 1.134, 19.302], [2.91, 4.561, 16.469], [6.738, 5.716, 16.118], [0.018, 9.692, 16.298]]}, "structure_after_r2SCAN": {"cell_angstrom": [10.5, 10.5, 30.0], "elements": "O O O O O Si Si O O O O O O O Si O O Si O O O Si Si Si Si O O Si O O O Si O Si O O O O O O O Si O O O Si O Si O O Si Si O O Si O Si O O Si Si O O O Si O Si O O Si O Si Hf Hf Hf Hf Hf O O O O Hf O O Hf O Hf Hf Hf O O O O Hf O Hf O O O O O O O O O O O O O O O Hf Hf O Hf O Hf O O O Hf O Hf O O O O Hf O Hf O Hf Hf Hf O O O O O O O O O Hf O W O W O Yb O O O O O O O O Yb O O O O O O W W O O O W W O", "tags": "11101111001111100001111010001011000001101101100001000001001011000110000121212121212221212211122211122221221121121221221211112211111121221221221111111111111111111111111111111", "positions_angstrom": [[2.877, 8.594, 12.491], [2.321, 7.517, 10.156], [2.162, 4.606, 9.876], [6.349, 4.383, 5.601], [7.066, 8.94, 9.198], [3.103, 7.226, 11.532], [1.851, 4.504, 11.468], [4.689, 7.184, 11.259], [3.03, 7.819, 5.953], [0.044, 4.913, 8.331], [10.354, 0.289, 9.788], [8.026, 3.518, 11.928], [8.582, 9.887, 11.476], [6.074, 5.062, 11.341], [2.387, 10.067, 11.836], [4.617, 9.996, 6.121], [5.6, 1.878, 5.607], [1.66, 4.864, 8.387], [2.139, 3.711, 7.355], [2.39, 5.905, 12.126], [7.376, 7.47, 11.3], [6.513, 3.512, 11.34], [2.455, 8.818, 9.212], [7.954, 4.515, 5.865], [6.108, 6.556, 10.777], [3.749, 8.804, 8.302], [10.024, 2.492, 7.287], [2.183, 3.877, 5.734], [6.496, 2.918, 9.812], [4.959, 3.397, 7.68], [0.798, 10.138, 12.163], [9.505, 3.209, 11.329], [3.728, 3.622, 5.304], [8.817, 10.15, 6.001], [9.662, 0.844, 5.269], [1.021, 2.878, 5.139], [1.15, 9.013, 8.3], [5.372, 2.62, 12.129], [6.266, 6.502, 9.153], [2.187, 6.271, 7.792], [0.253, 4.212, 11.698], [3.89, 2.181, 11.574], [5.723, 0.973, 8.08], [9.505, 8.344, 9.682], [2.62, 10.038, 10.245], [6.803, 7.678, 8.152], [1.872, 5.429, 5.326], [10.202, 9.527, 8.783], [5.679, 7.827, 6.983], [3.311, 0.818, 12.279], [5.149, 3.364, 6.052], [10.038, 2.383, 5.659], [9.385, 9.998, 7.502], [8.171, 4.303, 7.48], [5.798, 0.552, 6.498], [4.071, 2.069, 9.94], [9.48, 3.697, 8.228], [8.848, 3.365, 5.119], [9.863, 1.746, 11.902], [4.233, 8.568, 6.788], [8.101, 8.676, 10.474], [9.3, 3.154, 9.723], [7.244, 10.468, 6.118], [8.555, 5.945, 5.348], [9.135, 7.288, 6.068], [2.769, 3.28, 11.962], [5.295, 2.334, 8.881], [8.223, 7.359, 7.427], [0.26, 7.228, 6.245], [1.817, 6.752, 6.281], [8.934, 8.699, 5.266], [9.994, 0.242, 11.376], [-0.207, 1.566, 24.169], [4.298, 5.118, 20.548], [2.388, 3.317, 23.084], [9.3, 8.367, 20.344], [7.636, 6.816, 23.061], [2.862, 5.024, 19.18], [1.271, 5.065, 22.788], [5.2, 6.955, 20.659], [6.516, 5.067, 22.776], [1.631, 6.735, 19.198], [3.758, 3.321, 24.557], [6.2, 10.311, 24.594], [5.052, 1.565, 24.18], [5.232, 10.388, 20.812], [2.388, 6.818, 23.081], [6.725, 3.205, 19.165], [7.634, 10.316, 23.06], [0.945, 3.314, 24.605], [7.883, 6.837, 20.96], [0.046, 6.76, 20.536], [4.281, 9.773, 16.402], [5.053, 5.066, 24.177], [9.003, 3.316, 24.536], [-0.203, 5.064, 24.171], [-0.536, 7.242, 16.506], [0.322, 1.594, 19.106], [6.594, 2.953, 17.052], [3.798, 1.573, 22.598], [3.798, 8.567, 22.597], [6.202, 6.816, 24.592], [0.943, 6.817, 24.598], [2.628, 3.169, 20.953], [6.517, 8.566, 22.773], [9.045, 1.57, 22.579], [5.183, 3.282, 20.654], [7.896, 3.33, 20.904], [9.046, 8.57, 22.581], [4.224, 2.085, 15.415], [5.438, 8.85, 19.045], [5.054, 8.564, 24.176], [6.609, 7.092, 19.17], [6.201, 3.318, 24.594], [-0.203, 8.567, 24.168], [2.722, 6.838, 20.95], [2.386, 10.32, 23.08], [3.757, 10.32, 24.552], [2.562, 4.726, 14.698], [0.942, 10.317, 24.601], [9.192, 5.463, 17.16], [8.489, 4.094, 18.564], [4.053, 1.6, 20.56], [2.641, 10.327, 20.962], [9.004, 6.818, 24.535], [3.757, 6.818, 24.557], [-0.075, 3.475, 20.642], [4.0, 8.617, 20.536], [0.196, 8.576, 18.606], [1.456, 3.31, 19.305], [5.981, 5.116, 19.2], [9.219, 5.091, 20.301], [7.634, 3.317, 23.061], [9.324, 1.622, 20.48], [1.27, 1.569, 22.786], [9.045, 5.065, 22.583], [7.74, 10.418, 20.939], [1.272, 8.57, 22.787], [3.796, 5.071, 22.598], [-0.234, 10.173, 20.612], [9.001, 10.322, 24.534], [6.516, 1.566, 22.782], [7.833, 8.895, 19.032], [1.329, 10.276, 19.331], [1.46, 8.722, 15.167], [0.243, 8.899, 16.52], [4.715, 4.578, 16.428], [5.88, 2.781, 15.436], [5.71, 6.948, 17.278], [3.107, 1.077, 16.938], [5.438, 1.467, 18.983], [7.606, 5.583, 15.964], [0.084, 4.655, 15.863], [4.829, 6.81, 14.612], [2.801, 1.43, 18.978], [2.153, 6.425, 17.014], [0.371, 5.06, 18.608], [6.177, 4.183, 14.37], [3.542, 8.491, 14.817], [6.581, 10.456, 17.372], [1.445, 10.333, 17.254], [2.65, 8.548, 19.07], [8.589, 6.555, 18.737], [5.041, 9.779, 14.083], [6.793, 1.26, 14.886], [6.593, 10.402, 19.368], [6.085, 10.047, 15.595], [2.109, 3.176, 17.177], [7.028, 8.618, 15.426], [7.917, 1.398, 19.059], [1.842, 4.78, 16.255], [5.778, 5.886, 15.843], [-0.99, 9.925, 15.929]]}, "run_times": ["melt and quench of 2 cells with the learned potential PET-MAD, 64 runs (173 atoms): 2,274 to 6,916 s each on 4 vCPUs (AMD EPYC, Intel Xeon).", "r²SCAN relaxation in VASP, 128 runs (173 atoms): 1,358 to 14,206 s each on 16 vCPUs (AMD EPYC, Intel Xeon).", "HSE06 single point in VASP, 4 runs (173 atoms): 2,264 to 3,886 s each on 16 vCPUs (AMD EPYC, Intel Xeon)."]}